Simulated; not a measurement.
{"formula": "HfTa(AsO4)3", "space_group": "R3c", "property": "dielectric response", "method": {"name": "r²SCAN perturbation theory, at 0 K", "program": "dft"}, "notes": ["The indices and the reflectance, at normal incidence, hold well below the gap and above the vibrations, and the polarisability is by Clausius and Mossotti's relation. A single permittivity is a mean over directions, and the single index and the reflectance follow from the mean electronic permittivity. The principal indices are listed lowest first, and the birefringence is their spread.", "Tensors have x along a and y in the plane of a and b, and a Born tensor is that of the atom at its site's listed position, with a row for each direction of the field. An element's sites are numbered in the structure's order.", "The listed frequencies are harmonic, at Γ and transverse, with each degenerate set given once, and a negative one is imaginary. Stability away from Γ wasn't calculated.", "The values leave out spin–orbit coupling.", "The remaining notes are on the crystal's structure and ground state.", "In a wide-gap oxide of Ti, V, Nb, Ta, Mo or W, the gap in r²SCAN is typically 0 to 15% below the measured edge of absorption, by our tests."], "caution": "Some of these results are doubtful; see the notes after them.", "values": {"static_permittivity": null, "electronic_permittivity": 3.05, "ionic_permittivity": null, "refractive_index": 1.75, "principal_refractive_indices": [1.734, 1.752, 1.752], "birefringence": 0.018, "reflectance_below_the_gap": 0.074, "electronic_polarisability_Å3_per_formula_unit": 27.1, "static_permittivity_tensor": null, "electronic_permittivity_tensor": [[3.07, 0, 0], [0, 3.07, 0], [0, 0, 3.01]], "born_charges_e": [{"site": "Hf", "mean": 5.76, "tensor": [[5.84, 0.28, 0], [-0.28, 5.84, 0], [0, 0, 5.61]]}, {"site": "Ta", "mean": 7.13, "tensor": [[7.1, -0.66, 0], [0.66, 7.1, 0], [0, 0, 7.19]]}, {"site": "As", "mean": 4.36, "tensor": [[4.06, 0.24, -0.39], [0.1, 4.84, 0.68], [-0.82, 0.87, 4.18]]}, {"site": "O1", "mean": -1.93, "tensor": [[-1.5, 0.68, 0.62], [0.54, -2.05, -1.03], [0.42, -1.02, -2.25]]}, {"site": "O2", "mean": -2.42, "tensor": [[-1.38, 0.99, 0.57], [0.99, -3.93, -1.58], [0.66, -1.67, -1.94]]}, {"site": "O3", "mean": -2.12, "tensor": [[-1.45, -0.83, -0.49], [-0.88, -3.27, -1.07], [-0.65, -1.23, -1.65]]}, {"site": "O4", "mean": -2.18, "tensor": [[-1.41, -0.75, -0.71], [-0.66, -2.54, -1.52], [-0.61, -1.47, -2.6]]}], "infrared_active_frequencies_cm-1": [-21, 87, 87, 91, 94, 102, 116, 121, 127, 153, 159, 192, 204, 210, 213, 218, 244, 252, 264, 267, 278, 297, 310, 326, 338, 339, 355, 359, 363, 373, 377, 384, 409, 417, 454, 459, 484, 772, 778, 816, 839, 862, 892, 894, 913, 983, 990, 1021, 1053], "permittivity_that_each_adds": null, "other_optical_frequencies_cm-1": [-17, 104, 142, 167, 179, 217, 248, 321, 363, 372, 380, 404, 490, 842, 982, 1041, 1068], "highest_polar_longitudinal_frequency_cm-1": 1058}, "structure": {"cell": {"a": 9.027, "c": 23.809}, "sites": [["Hf", "6a", 0, 0, 0.0026], ["Ta", "6a", 0, 0, 0.2151], ["As", "18b", 0.0588, 0.3837, 0.2764], ["O", "18b", 0.0431, 0.2002, 0.5542], ["O", "18b", 0.0507, 0.196, 0.2624], ["O", "18b", 0.152, 0.469, 0.6232], ["O", "18b", 0.1899, 0.4666, 0.3326]], "relaxed_in": "r²SCAN", "starting_structure": "a guess, made by putting other elements into another crystal's structure, and relaxing or resizing it with learned potentials"}, "ground_state": {"method": "r²SCAN", "program": "dft", "energy_above_hull_meV_per_atom": 0, "magnetic_order": "none"}, "notes_on_the_results": {"notes": ["The static permittivity is too unsure to count as a result. A polar vibration, at 21i cm⁻¹, is too near zero to tell whether the crystal would distort, since for such a vibration a real frequency under 30 cm⁻¹ can't be told from an imaginary one. From the electrons and the real vibrations alone, the static permittivity would be 10.1 in the plane of a and b and 10.2 along c, with a mean of 10.1.", "The lowest optical vibration's kinetic energy is 86% O and 11% As, and the highest one's 87% O and 13% As.", "By site, the lowest vibration's kinetic energy is 35% O1, 25% O4, 15% O3, 11% O2 and 11% As."], "on_the_method": {"known_error": "In our tests against measurements, in r²SCAN, electronic permittivities under 5, in transition metals' compounds, were typically 10% off (4 crystals)."}}, "run_times": {"this_property": ["r²SCAN DFPT Γ-point phonons, permittivity and Born charges with their ground state (34 atoms, 16 k-points, further k-points of its own for the field's response): 58 s on 16 vCPUs (AMD EPYC)."]}}